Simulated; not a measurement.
{"material": "GaAs₀.₀₆₂₅P₀.₃₇₅Sb₀.₅₆₂₅/Zn₀.₁₂₅Cd₀.₈₇₅S on InP(110)", "family": "junctions between semiconductors of different families", "design": {"substrate": "InP", "face": "110", "first": "GaAs0.0625P0.375Sb0.5625", "second": "Zn0.125Cd0.875S"}, "junction": "GaAs₀.₀₆₂₅P₀.₃₇₅Sb₀.₅₆₂₅/Zn₀.₁₂₅Cd₀.₈₇₅S on InP(110)", "substrate": "InP", "face": "110", "method": "VASP. Each layer is strained to the substrate's lattice and relaxed in r²SCAN+rVV10. Its band edges are HSE06's, plus the shift that spin–orbit coupling gives the valence edge in r²SCAN. A superlattice of the two, relaxed in r²SCAN, lines them up. An alloy's conduction edge is the centre of its lowest unfolded valley. Its valence edge comes from the centre of its cell's three top levels, split again by the standard three-band formula, with its parents' calculated splitting under this strain and the cell's own strength of spin–orbit coupling.", "check_against_measurements": {"summary": "Against 14 measured junctions between families, the barrier for holes missed by 0.38 eV on average and by up to 0.75. Ten have germanium or its tin alloy as one side, six of them from one laboratory, and all ten steps came out too large in size. Only two join a III–V to a II–VI, and both came out about 0.2 eV too small. The other two, with silicon and copper chloride, came out 0.6 eV too small, and silicon-rich layers were left out of these rules after that was seen. Ten were measured on (001), where the offset depends on the interface's make-up, and all were calculated on (110). Barriers for electrons missed by 0.34 on average, their changes were no better than predicting none, and the gaps weren't scored.", "properties": {"barrier for holes": {"bar": "missed, with values 0.38 eV off on average against a bar of 0.34, though its error in a change is 0.17 where predicting no change has 0.49", "least_change_taken_as_resolved": "0.65 eV"}}, "failed": {"barrier for electrons": "an error in a change of 0.34 eV, against a bar of 0.17 and 0.33 for predicting no change"}}, "limits": "The atoms are at rest and the interfaces abrupt. Each layer is taken as coherent and uniform, whether or not it could be grown so. This method's gaps are mostly too small, by up to about 0.3 eV in cubic III–V compounds, 0.5 in cubic II–VI ones and 0.9 in ZnO, so it can close a narrow gap that is really open. Real interfaces between families mix and dope each other, which is left out. Against the centre of the top levels in cells of 256 atoms, in r²SCAN without spin–orbit coupling, an alloy's valence edge was mostly within 0.04 eV, but up to 0.12 too low in alloys of very unlike anions, whose highest, partly localised level lay up to 0.18 above it. The small cell also mixes the valleys, so the conduction edge can lie 0.3 eV above the cell's lowest level, and is then uncertain by about 0.1.", "definition": "A barrier is the step in energy that a carrier meets in passing from the first layer into the second, as the mean of the superlattice's two interfaces. For electrons it is the second layer's conduction edge less the first's, and for holes the first layer's valence edge less the second's.", "barriers_eV": {"HSE06": {"electrons": -0.562, "holes": 1.628}, "HSE06 with spin–orbit coupling": {"electrons": -0.562, "holes": 1.752}}, "alignment_as_calculated": "of type II, with electrons in the second layer and holes in the first, whose edges lie 0.33 eV apart (within the method's error of touching), though its smaller barrier is near enough to zero for the method's error to change the type", "first_layer": {"material": "GaAs0.0625P0.375Sb0.5625", "cell": "one special quasirandom structure of 32 atoms", "unstrained_a_by_Vegards_law_A": 5.828, "mean_strain_in_plane_percent": 0.98, "strain_along_growth_axis_percent": -0.49, "mean_tensile_stress_in_plane_GPa": 1.6, "mean_bond_lengths_A": {"Ga–As": 2.468, "Ga–P": 2.42, "Ga–Sb": 2.63}, "band_gap_eV": {"HSE06": 1.02, "HSE06 with spin–orbit coupling": 0.892}, "HSE06_valleys_above_conduction_edge_eV": {"Γ": [0.0], "L": [0.14, 0.16, 0.27, 0.28], "Δ": [0.48, 0.48, 0.4], "X": [0.58, 0.59, 0.45]}, "splitting_of_top_two_valence_bands_from_its_parents_under_this_strain_eV": 0.075, "small_cells_own_highest_level_above_the_valence_edge_eV": 0.056, "structure_before_relaxing": {"cell_A": [[8.323, 0.0, 0.0], [0.0, 11.77, 0.0], [0.0, 0.0, 8.194]], "symbols": ["Ga", "As", "Ga", "Sb", "Ga", "Sb", "Ga", "P", "Ga", "P", "Ga", "P", "Ga", "Sb", "Ga", "P", "Ga", "Sb", "Ga", "Sb", "Ga", "Sb", "Ga", "Sb", "Ga", "P", "Ga", "Sb", "Ga", "Sb", "Ga", "P"], "positions_A": [[0.0, 0.0, 1.024], [0.0, 1.471, 3.073], [2.081, 2.942, 3.073], [2.081, 4.414, 1.024], [0.0, 0.0, 5.121], [0.0, 1.471, 7.17], [2.081, 2.942, 7.17], [2.081, 4.414, 5.121], [0.0, 5.885, 1.024], [0.0, 7.356, 3.073], [2.081, 8.828, 3.073], [2.081, 10.299, 1.024], [0.0, 5.885, 5.121], [0.0, 7.356, 7.17], [2.081, 8.828, 7.17], [2.081, 10.299, 5.121], [4.161, 0.0, 1.024], [4.161, 1.471, 3.073], [6.242, 2.942, 3.073], [6.242, 4.414, 1.024], [4.161, 0.0, 5.121], [4.161, 1.471, 7.17], [6.242, 2.942, 7.17], [6.242, 4.414, 5.121], [4.161, 5.885, 1.024], [4.161, 7.356, 3.073], [6.242, 8.828, 3.073], [6.242, 10.299, 1.024], [4.161, 5.885, 5.121], [4.161, 7.356, 7.17], [6.242, 8.828, 7.17], [6.242, 10.299, 5.121]]}, "structure_after_relaxing": {"cell_A": [[8.323, 0.0, 0.0], [0.0, 11.77, 0.0], [0.0, 0.0, 8.202]], "symbols": ["Ga", "As", "Ga", "Sb", "Ga", "Sb", "Ga", "P", "Ga", "P", "Ga", "P", "Ga", "Sb", "Ga", "P", "Ga", "Sb", "Ga", "Sb", "Ga", "Sb", "Ga", "Sb", "Ga", "P", "Ga", "Sb", "Ga", "Sb", "Ga", "P"], "positions_A": [[0.17, -0.048, 1.134], [0.071, 1.384, 3.131], [2.0, 2.944, 3.22], [2.063, 4.474, 1.071], [0.012, -0.191, 5.032], [0.051, 1.419, 7.138], [2.076, 3.104, 6.991], [2.059, 4.48, 5.036], [0.004, 6.078, 1.192], [0.038, 7.44, 3.14], [2.077, 8.823, 3.102], [2.057, 10.245, 1.087], [0.147, 5.918, 4.987], [0.04, 7.424, 7.141], [2.064, 9.049, 7.18], [2.072, 10.247, 5.084], [3.978, -0.129, 1.04], [4.123, 1.405, 3.113], [6.358, 2.768, 3.083], [6.262, 4.469, 1.107], [4.16, -0.269, 5.087], [4.105, 1.408, 7.121], [6.238, 2.938, 7.185], [6.252, 4.457, 5.062], [4.158, 6.046, 1.206], [4.117, 7.437, 3.137], [6.24, 8.701, 3.207], [6.251, 10.268, 1.058], [4.003, 5.9, 4.971], [4.119, 7.423, 7.145], [6.254, 8.924, 6.998], [6.256, 10.244, 5.045]]}}, "second_layer": {"material": "Zn0.125Cd0.875S", "cell": "one special quasirandom structure of 32 atoms", "unstrained_a_by_Vegards_law_A": 5.801, "mean_strain_in_plane_percent": 1.45, "strain_along_growth_axis_percent": -1.52, "mean_tensile_stress_in_plane_GPa": 1.4, "mean_bond_lengths_A": {"Cd–S": 2.547, "Zn–S": 2.373}, "band_gap_eV": {"HSE06": 2.085, "HSE06 with spin–orbit coupling": 2.081}, "HSE06_valleys_above_conduction_edge_eV": {"Γ": [0.0], "L": [1.82, 1.81, 1.99, 1.98], "X": [2.28, 2.28, 2.23], "Δ": [2.38, 2.39, 2.35]}, "splitting_of_top_two_valence_bands_from_its_parents_under_this_strain_eV": 0.106, "small_cells_own_highest_level_above_the_valence_edge_eV": 0.001, "structure_before_relaxing": {"cell_A": [[8.323, 0.0, 0.0], [0.0, 11.77, 0.0], [0.0, 0.0, 8.133]], "symbols": ["Zn", "S", "Cd", "S", "Cd", "S", "Zn", "S", "Cd", "S", "Cd", "S", "Cd", "S", "Cd", "S", "Cd", "S", "Cd", "S", "Cd", "S", "Cd", "S", "Cd", "S", "Cd", "S", "Cd", "S", "Cd", "S"], "positions_A": [[0.0, 0.0, 1.017], [0.0, 1.471, 3.05], [2.081, 2.942, 3.05], [2.081, 4.414, 1.017], [0.0, 0.0, 5.083], [0.0, 1.471, 7.117], [2.081, 2.942, 7.117], [2.081, 4.414, 5.083], [0.0, 5.885, 1.017], [0.0, 7.356, 3.05], [2.081, 8.828, 3.05], [2.081, 10.299, 1.017], [0.0, 5.885, 5.083], [0.0, 7.356, 7.117], [2.081, 8.828, 7.117], [2.081, 10.299, 5.083], [4.161, 0.0, 1.017], [4.161, 1.471, 3.05], [6.242, 2.942, 3.05], [6.242, 4.414, 1.017], [4.161, 0.0, 5.083], [4.161, 1.471, 7.117], [6.242, 2.942, 7.117], [6.242, 4.414, 5.083], [4.161, 5.885, 1.017], [4.161, 7.356, 3.05], [6.242, 8.828, 3.05], [6.242, 10.299, 1.017], [4.161, 5.885, 5.083], [4.161, 7.356, 7.117], [6.242, 8.828, 7.117], [6.242, 10.299, 5.083]]}, "structure_after_relaxing": {"cell_A": [[8.323, 0.0, 0.0], [0.0, 11.77, 0.0], [0.0, 0.0, 8.079]], "symbols": ["Zn", "S", "Cd", "S", "Cd", "S", "Zn", "S", "Cd", "S", "Cd", "S", "Cd", "S", "Cd", "S", "Cd", "S", "Cd", "S", "Cd", "S", "Cd", "S", "Cd", "S", "Cd", "S", "Cd", "S", "Cd", "S"], "positions_A": [[0.03, 0.047, 0.987], [0.005, 1.384, 2.922], [2.058, 2.892, 3.016], [2.079, 4.316, 0.897], [0.02, 0.026, 5.084], [0.123, 1.496, 7.182], [2.058, 2.905, 7.087], [2.066, 4.289, 5.163], [0.025, 5.821, 0.992], [0.005, 7.343, 3.027], [2.062, 8.838, 2.994], [1.957, 10.436, 1.008], [0.02, 5.818, 5.065], [-0.001, 7.37, 7.069], [2.06, 8.844, 7.103], [2.08, 10.318, 5.049], [4.146, 0.001, 0.978], [4.163, 1.483, 3.029], [6.272, 2.879, 3.013], [6.239, 4.419, 1.008], [4.14, 0.017, 5.086], [4.034, 1.597, 7.074], [6.264, 2.864, 7.087], [6.242, 4.39, 5.052], [4.132, 5.832, 0.994], [4.158, 7.378, 3.021], [6.264, 8.858, 2.99], [6.373, 10.474, 0.991], [4.13, 5.83, 5.068], [4.161, 7.406, 7.079], [6.262, 8.854, 7.098], [6.242, 10.357, 5.054]]}}, "superlattice_before_relaxing": {"cell_A": [[8.323, 0.0, 0.0], [0.0, 11.77, 0.0], [0.0, 0.0, 32.562]], "symbols": ["Ga", "As", "Ga", "Sb", "Ga", "Sb", "Ga", "P", "Ga", "P", "Ga", "P", "Ga", "Sb", "Ga", "P", "Ga", "Sb", "Ga", "Sb", "Ga", "Sb", "Ga", "Sb", "Ga", "P", "Ga", "Sb", "Ga", "Sb", "Ga", "P", "Ga", "As", "Ga", "Sb", "Ga", "Sb", "Ga", "P", "Ga", "P", "Ga", "P", "Ga", "Sb", "Ga", "P", "Ga", "Sb", "Ga", "Sb", "Ga", "Sb", "Ga", "Sb", "Ga", "P", "Ga", "Sb", "Ga", "Sb", "Ga", "P", "Zn", "S", "Cd", "S", "Cd", "S", "Zn", "S", "Cd", "S", "Cd", "S", "Cd", "S", "Cd", "S", "Cd", "S", "Cd", "S", "Cd", "S", "Cd", "S", "Cd", "S", "Cd", "S", "Cd", "S", "Cd", "S", "Zn", "S", "Cd", "S", "Cd", "S", "Zn", "S", "Cd", "S", "Cd", "S", "Cd", "S", "Cd", "S", "Cd", "S", "Cd", "S", "Cd", "S", "Cd", "S", "Cd", "S", "Cd", "S", "Cd", "S", "Cd", "S"], "positions_A": [[0.17, 11.722, 1.134], [0.071, 1.384, 3.131], [2.0, 2.944, 3.22], [2.063, 4.474, 1.071], [0.012, 11.579, 5.032], [0.051, 1.419, 7.138], [2.076, 3.104, 6.991], [2.059, 4.48, 5.036], [0.004, 6.078, 1.192], [0.038, 7.44, 3.14], [2.077, 8.823, 3.102], [2.057, 10.245, 1.087], [0.147, 5.918, 4.987], [0.04, 7.424, 7.141], [2.064, 9.049, 7.18], [2.072, 10.247, 5.084], [3.978, 11.641, 1.04], [4.123, 1.405, 3.113], [6.358, 2.768, 3.083], [6.262, 4.469, 1.107], [4.16, 11.501, 5.087], [4.105, 1.408, 7.121], [6.238, 2.938, 7.185], [6.252, 4.457, 5.062], [4.158, 6.046, 1.206], [4.117, 7.437, 3.137], [6.24, 8.701, 3.207], [6.251, 10.268, 1.058], [4.003, 5.9, 4.971], [4.119, 7.423, 7.145], [6.254, 8.924, 6.998], [6.256, 10.244, 5.045], [0.17, 11.722, 9.335], [0.071, 1.384, 11.332], [2.0, 2.944, 11.422], [2.063, 4.474, 9.273], [0.012, 11.579, 13.234], [0.051, 1.419, 15.34], [2.076, 3.104, 15.193], [2.059, 4.48, 13.237], [0.004, 6.078, 9.394], [0.038, 7.44, 11.342], [2.077, 8.823, 11.304], [2.057, 10.245, 9.289], [0.147, 5.918, 13.188], [0.04, 7.424, 15.343], [2.064, 9.049, 15.382], [2.072, 10.247, 13.285], [3.978, 11.641, 9.242], [4.123, 1.405, 11.314], [6.358, 2.768, 11.285], [6.262, 4.469, 9.308], [4.16, 11.501, 13.288], [4.105, 1.408, 15.323], [6.238, 2.938, 15.387], [6.252, 4.457, 13.264], [4.158, 6.046, 9.408], [4.117, 7.437, 11.339], [6.24, 8.701, 11.409], [6.251, 10.268, 9.26], [4.003, 5.9, 13.173], [4.119, 7.423, 15.347], [6.254, 8.924, 15.2], [6.256, 10.244, 13.247], [0.03, 0.047, 17.391], [0.005, 1.384, 19.326], [2.058, 2.892, 19.419], [2.079, 4.316, 17.301], [0.02, 0.026, 21.487], [0.123, 1.496, 23.585], [2.058, 2.905, 23.491], [2.066, 4.289, 21.566], [0.025, 5.821, 17.396], [0.005, 7.343, 19.43], [2.062, 8.838, 19.397], [1.957, 10.436, 17.412], [0.02, 5.818, 21.468], [8.322, 7.37, 23.473], [2.06, 8.844, 23.507], [2.08, 10.318, 21.452], [4.146, 0.001, 17.381], [4.163, 1.483, 19.432], [6.272, 2.879, 19.417], [6.239, 4.419, 17.412], [4.14, 0.017, 21.49], [4.034, 1.597, 23.478], [6.264, 2.864, 23.49], [6.242, 4.39, 21.456], [4.132, 5.832, 17.398], [4.158, 7.378, 19.425], [6.264, 8.858, 19.394], [6.373, 10.474, 17.395], [4.13, 5.83, 21.471], [4.161, 7.406, 23.483], [6.262, 8.854, 23.502], [6.242, 10.357, 21.458], [0.03, 0.047, 25.47], [0.005, 1.384, 27.405], [2.058, 2.892, 27.498], [2.079, 4.316, 25.38], [0.02, 0.026, 29.567], [0.123, 1.496, 31.664], [2.058, 2.905, 31.57], [2.066, 4.289, 29.646], [0.025, 5.821, 25.475], [0.005, 7.343, 27.509], [2.062, 8.838, 27.477], [1.957, 10.436, 25.491], [0.02, 5.818, 29.548], [8.322, 7.37, 31.552], [2.06, 8.844, 31.586], [2.08, 10.318, 29.531], [4.146, 0.001, 25.46], [4.163, 1.483, 27.512], [6.272, 2.879, 27.496], [6.239, 4.419, 25.491], [4.14, 0.017, 29.569], [4.034, 1.597, 31.557], [6.264, 2.864, 31.57], [6.242, 4.39, 29.535], [4.132, 5.832, 25.477], [4.158, 7.378, 27.504], [6.264, 8.858, 27.473], [6.373, 10.474, 25.474], [4.13, 5.83, 29.551], [4.161, 7.406, 31.562], [6.262, 8.854, 31.581], [6.242, 10.357, 29.537]]}, "superlattice_after_relaxing": {"cell_A": [[8.323, 0.0, 0.0], [0.0, 11.77, 0.0], [0.0, 0.0, 32.562]], "symbols": ["Ga", "As", "Ga", "Sb", "Ga", "Sb", "Ga", "P", "Ga", "P", "Ga", "P", "Ga", "Sb", "Ga", "P", "Ga", "Sb", "Ga", "Sb", "Ga", "Sb", "Ga", "Sb", "Ga", "P", "Ga", "Sb", "Ga", "Sb", "Ga", "P", "Ga", "As", "Ga", "Sb", "Ga", "Sb", "Ga", "P", "Ga", "P", "Ga", "P", "Ga", "Sb", "Ga", "P", "Ga", "Sb", "Ga", "Sb", "Ga", "Sb", "Ga", "Sb", "Ga", "P", "Ga", "Sb", "Ga", "Sb", "Ga", "P", "Zn", "S", "Cd", "S", "Cd", "S", "Zn", "S", "Cd", "S", "Cd", "S", "Cd", "S", "Cd", "S", "Cd", "S", "Cd", "S", "Cd", "S", "Cd", "S", "Cd", "S", "Cd", "S", "Cd", "S", "Cd", "S", "Zn", "S", "Cd", "S", "Cd", "S", "Zn", "S", "Cd", "S", "Cd", "S", "Cd", "S", "Cd", "S", "Cd", "S", "Cd", "S", "Cd", "S", "Cd", "S", "Cd", "S", "Cd", "S", "Cd", "S", "Cd", "S"], "positions_A": [[0.159, 11.873, 1.117], [0.069, 1.59, 3.086], [1.997, 3.157, 3.239], [2.058, 4.542, 1.027], [0.007, 11.772, 4.995], [0.049, 1.611, 7.107], [2.077, 3.293, 7.0], [2.057, 4.678, 5.052], [0.034, 6.181, 1.165], [0.049, 7.628, 3.076], [2.08, 9.031, 3.152], [2.063, 10.436, 1.187], [0.145, 6.117, 4.942], [0.044, 7.619, 7.099], [2.067, 9.245, 7.18], [2.073, 10.448, 5.106], [3.99, 11.81, 1.018], [4.127, 1.623, 3.064], [6.364, 2.99, 3.086], [6.265, 4.641, 1.072], [4.166, 11.694, 5.036], [4.109, 1.602, 7.076], [6.24, 3.13, 7.197], [6.255, 4.654, 5.077], [4.127, 6.135, 1.198], [4.109, 7.62, 3.081], [6.241, 8.899, 3.219], [6.25, 10.441, 1.084], [4.005, 6.091, 4.933], [4.117, 7.614, 7.109], [6.252, 9.113, 7.016], [6.257, 10.426, 5.063], [0.169, 11.917, 9.308], [0.076, 1.584, 11.304], [2.005, 3.146, 11.453], [2.065, 4.66, 9.285], [0.007, 11.794, 13.208], [0.027, 1.517, 15.375], [2.052, 3.181, 15.196], [2.051, 4.676, 13.288], [0.004, 6.261, 9.339], [0.041, 7.633, 11.273], [2.08, 9.014, 11.263], [2.061, 10.446, 9.269], [0.139, 6.127, 13.112], [0.026, 7.544, 15.289], [2.048, 9.136, 15.217], [2.066, 10.451, 13.227], [3.978, 11.845, 9.204], [4.121, 1.596, 11.284], [6.356, 2.955, 11.314], [6.26, 4.654, 9.324], [4.165, 11.7, 13.264], [4.129, 1.593, 15.297], [6.261, 3.07, 15.37], [6.259, 4.661, 13.29], [4.158, 6.235, 9.367], [4.117, 7.623, 11.29], [6.24, 8.891, 11.417], [6.248, 10.467, 9.273], [4.01, 6.104, 13.131], [4.141, 7.602, 15.294], [6.281, 9.098, 15.22], [6.263, 10.44, 13.27], [0.019, -0.126, 17.412], [0.007, 1.178, 19.365], [2.055, 2.699, 19.379], [2.083, 4.257, 17.316], [0.024, -0.179, 21.527], [0.121, 1.294, 23.612], [2.056, 2.705, 23.493], [2.062, 4.076, 21.558], [-0.003, 5.766, 17.372], [-0.001, 7.159, 19.499], [2.063, 8.627, 19.319], [1.966, 10.262, 17.315], [0.022, 5.617, 21.523], [8.321, 7.175, 23.519], [2.058, 8.655, 23.486], [2.074, 10.102, 21.406], [4.159, -0.121, 17.422], [4.156, 1.294, 19.513], [6.271, 2.671, 19.394], [6.235, 4.255, 17.393], [4.129, -0.196, 21.551], [4.032, 1.394, 23.523], [6.262, 2.668, 23.478], [6.244, 4.187, 21.437], [4.16, 5.792, 17.364], [4.16, 7.189, 19.497], [6.259, 8.651, 19.345], [6.365, 10.26, 17.304], [4.125, 5.621, 21.522], [4.156, 7.209, 23.522], [6.258, 8.655, 23.461], [6.239, 10.159, 21.416], [0.03, -0.169, 25.489], [0.005, 1.18, 27.418], [2.056, 2.692, 27.47], [2.077, 4.132, 25.373], [0.024, -0.18, 29.584], [0.147, 1.37, 31.661], [2.077, 2.813, 31.588], [2.078, 4.097, 29.61], [0.024, 5.639, 25.537], [0.006, 7.132, 27.594], [2.058, 8.635, 27.515], [1.958, 10.216, 25.507], [0.026, 5.619, 29.665], [8.369, 7.264, 31.64], [2.078, 8.845, 31.783], [2.079, 10.113, 29.577], [4.143, -0.205, 25.507], [4.165, 1.288, 27.551], [6.276, 2.687, 27.47], [6.238, 4.232, 25.476], [4.139, -0.197, 29.595], [4.004, 1.368, 31.624], [6.233, 2.768, 31.621], [6.241, 4.2, 29.504], [4.13, 5.649, 25.533], [4.158, 7.178, 27.574], [6.27, 8.646, 27.437], [6.37, 10.266, 25.449], [4.131, 5.64, 29.642], [4.114, 7.243, 31.668], [6.241, 8.684, 31.553], [6.245, 10.16, 29.482]]}, "run_times": ["r²SCAN+rVV10 relaxation of a strained layer in VASP, 2 runs (32 atoms): 1,946 to 2,178 s each on 16 vCPUs (AMD EPYC).", "r²SCAN and HSE06 levels of a strained layer in VASP, 2 runs (32 atoms): 2,221 to 3,091 s each on 16 vCPUs (AMD EPYC).", "r²SCAN levels of a strained layer, without and with spin–orbit coupling, in VASP, 2 runs (32 atoms): 695 to 726 s each on 16 vCPUs (AMD EPYC).", "r²SCAN relaxation of the superlattice in VASP (128 atoms): 4,173 s on 60 vCPUs (AMD EPYC)."]}